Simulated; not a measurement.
{"material": "amorphous SiO₂/largely crystalline HfO₂ with an oxide layer of 75% Tb and 25% Sc", "family": "dipole layers between amorphous silica and largely crystalline hafnia", "design": {"dopant": "Sc", "codopant": "Tb", "share": 75}, "added_cations_1e14_per_cm2": {"Sc": 1.81, "Tb": 5.44}, "method": "Learned potentials made this structure. NEP89 quenched the two films, and PET-MAD relaxed them, and then, with every mass set to 25 u, melted the middle of the stack at 5000 K, held it at 3200 K for 4.5 ps, cooled it to 1400 K in 9 ps and then to 100 K, and relaxed it. r²SCAN in our DFT code at 500 eV (PAW, Γ point, dipole correction) then relaxed it for up to 12 steps, towards 0.12 eV/Å. Atoms tagged 0 stayed where the potentials put them, and those tagged 2 moved as one body. The undoped stacks' and crystalline oxides' values were calculated beforehand in our DFT code, with the same PAW files. A threshold shift is the vacuum step of a blank, which is the same stack with a layer of HfO₂, less this stack's. The learned potential is poor for open 4f shells, so it melted Y in place of Tb, and only the DFT relaxation tells the two apart. There Tb is trivalent, with its 4f electrons held in the core, so their levels are left out of the gap.", "check_against_measurements": "This method missed its check: for six elements, differences between mean shifts were 0.32 V off, where 0.25 was allowed and predicting no change gives 0.44. That supports a large change's direction, and not its size. The other quantities are unchecked. Measured with Sc alone, in other stacks: −0.05 V for a whole film of its oxide, with fixed charge taken out (Adachi et al., ECS Transactions 11(4), 157, 2007). No measured shift was compared for Tb.", "limits": "There is no silicon channel, gate metal or fixed charge, and the layer was put at the interface by hand. The potentials have no explicit long-range electrostatics. PET-MAD's energies favour large dipoles more than r²SCAN's do, so it probably exaggerates differences between layers. The slab's free faces can set its gap. The melt's height is fixed by an assumed volume for each oxide, which the added thickness mostly repeats.", "note": "This is one small glass. Its step scatters from glass to glass by 0.6 to 1.2 V, depending on the layer, so only the mean of many is a prediction. A state's shares are as our DFT code divides it among the atoms, and another division would give other shares.", "caution": "Some of these results are doubtful; see the notes after them.", "zero_of_the_shifts": "The blank only adds HfO₂ to HfO₂, which should shift nothing, yet its vacuum step lies 0.26 ± 0.05 V from that of the stack with no layer, for an unknown cause. So the zero of these shifts is unsure by about that much, and those from the blank were mostly more negative than the measured ones. This layer's mean shift is negative from the blank and positive from the stack with no layer, so the calculation doesn't show which way it moves a threshold.", "threshold_shift_of_all_cells_V": {"mean": -0.254, "standard_error": 0.078, "cells": 127, "mean_from_the_stack_with_no_layer": 0.014}, "r2SCAN": {"vacuum_step_hafnia_less_silica_eV": -2.668, "slab_gap_eV": 3.203, "highest_filled_state_shares": {"O": 0.95, "Si": 0.03, "Hf": 0.0, "Tb": 0.01, "Sc": 0.01}, "lowest_empty_state_shares": {"O": 0.4, "Si": 0.0, "Hf": 0.6, "Tb": 0.0, "Sc": 0.0}, "threshold_shift_V": 1.076, "largest_force_left_eV_per_angstrom": 1.173, "dopants": {"Sc": {"effective_coordination_number": 4.93, "oxygen_bond_angstrom": 2.056, "share_of_its_oxygens_on_Si": 0.38, "share_of_its_oxygens_on_Hf": 0.38}, "Tb": {"effective_coordination_number": 5.24, "oxygen_bond_angstrom": 2.276, "share_of_its_oxygens_on_Si": 0.3, "share_of_its_oxygens_on_Hf": 0.67}}, "Si_O_Si_bridges": 44, "oxygens_on_one_Si": 8, "O_O_bonds": 0}, "structure_from_the_learned_potentials": {"cell_angstrom": [10.5, 10.5, 29.0], "elements": "O O O Si O Si O Si O O O Si Si O Si O Si O O Si O O O Si Si O O O Si Si O Si O Si O Si O Si O Si O O Si O Si O O O O Si O O O O O O O O O O Si O Si O Si O O O O O Si O O O O O Hf O Hf Hf Hf Hf O O O O Hf O O Hf O O Hf O O Hf O O Hf O O O Hf O O O O Hf O Hf Hf O O O Hf O Hf O Hf O Hf O O Hf O O O O O O O O O O Hf Hf O Hf O Hf O O Hf O O Tb Tb O O Tb Sc O O O O Tb O Sc O Tb Tb O O O", "tags": "00010110010111000001011011011100011010101001101101001010110000110101000111112111221121212222221222112111212122122211121211122221211211212212211211111111111111111111", "positions_angstrom": [[5.747, 2.725, 7.608], [1.735, 3.892, 5.64], [0.318, 4.396, 7.786], [6.17, 3.168, 9.141], [6.294, 5.914, 7.468], [4.365, 4.369, 11.401], [1.206, 3.774, 10.175], [0.259, 4.372, 6.159], [9.318, 0.576, 5.378], [5.575, 4.1, 12.538], [5.131, 6.697, 5.373], [0.252, 8.299, 11.628], [0.517, 4.943, 9.303], [8.857, 1.264, 12.472], [8.843, 1.992, 6.038], [10.344, 5.91, 5.756], [7.461, 5.685, 8.57], [9.013, 8.357, 6.018], [1.593, 8.544, 7.742], [5.093, 9.303, 11.862], [6.5, 4.325, 5.418], [5.334, 8.902, 10.234], [0.074, 9.819, 12.142], [5.953, 2.95, 6.019], [1.588, 7.826, 9.162], [4.143, 8.188, 12.625], [3.918, 0.04, 8.605], [9.74, 5.393, 10.221], [8.625, 6.245, 11.056], [4.212, 8.944, 9.042], [9.634, 3.344, 5.548], [9.035, 6.769, 6.22], [1.346, 0.962, 8.41], [1.581, 3.273, 11.685], [6.432, 5.794, 14.516], [6.416, 5.857, 5.839], [0.362, 8.388, 10.021], [2.049, 9.017, 6.259], [6.513, 1.977, 10.113], [10.226, 0.905, 8.441], [7.448, 6.542, 9.957], [4.352, 7.884, 7.711], [3.193, 3.701, 6.368], [1.507, 6.22, 9.119], [3.062, 6.972, 12.674], [0.735, 9.336, 5.402], [2.947, 8.326, 9.866], [3.681, 5.826, 11.656], [9.304, 1.963, 7.607], [6.907, 4.77, 13.32], [8.743, 6.346, 7.793], [9.842, 10.011, 7.714], [9.385, 7.445, 11.862], [4.4, 3.028, 5.455], [6.513, 9.498, 12.725], [3.531, 5.275, 6.849], [5.035, 4.146, 9.924], [3.228, 3.246, 11.707], [7.236, 1.981, 5.703], [2.794, 10.474, 6.367], [9.833, 9.723, 6.114], [7.792, 6.409, 5.265], [10.164, 0.818, 11.595], [7.844, 5.496, 12.238], [3.943, 6.858, 6.475], [9.812, 0.882, 10.011], [7.516, 4.09, 8.888], [1.535, 7.512, 12.289], [2.828, 7.73, 5.662], [3.059, 2.506, 7.49], [2.815, 0.906, 7.72], [7.769, 3.595, 13.93], [0.748, 2.583, 17.956], [7.381, 2.612, 17.963], [0.313, 5.12, 18.454], [8.306, 8.268, 15.458], [0.495, 5.572, 23.305], [9.279, 2.716, 20.083], [7.561, 6.601, 16.111], [0.448, 1.495, 19.617], [2.246, 8.237, 22.2], [7.494, 5.573, 23.305], [4.029, 5.202, 18.018], [3.61, 1.575, 15.264], [7.495, 6.825, 21.721], [3.923, 10.416, 17.944], [9.244, 8.236, 22.203], [5.767, 5.486, 19.816], [7.492, 4.101, 21.917], [5.741, 2.985, 22.207], [0.493, 9.352, 21.918], [9.242, 4.425, 23.732], [7.495, 0.321, 23.311], [7.492, 1.574, 21.729], [0.946, 1.778, 11.912], [0.494, 0.32, 23.311], [5.749, 9.674, 23.733], [2.244, 4.423, 23.735], [4.011, 6.615, 19.596], [2.221, 2.79, 20.065], [7.497, 9.354, 21.914], [5.766, 2.69, 20.06], [7.371, 6.843, 19.535], [6.556, 1.362, 14.421], [5.739, 1.617, 23.684], [3.718, 7.926, 18.04], [2.242, 6.865, 23.673], [0.582, 6.773, 19.577], [5.744, 6.868, 23.675], [3.993, 5.573, 23.303], [5.776, 3.983, 18.393], [3.99, 4.1, 21.915], [9.242, 9.672, 23.735], [9.246, 1.615, 23.684], [5.334, 1.689, 15.974], [9.272, 0.347, 18.992], [5.536, 8.99, 17.862], [2.241, 1.613, 23.686], [2.216, 4.108, 18.413], [5.741, 4.427, 23.729], [4.09, 1.237, 19.543], [2.196, 4.256, 16.273], [4.039, 2.615, 18.12], [2.242, 2.982, 22.21], [0.494, 6.824, 21.72], [3.994, 6.825, 21.72], [2.246, 9.671, 23.73], [7.569, 8.208, 18.024], [9.246, 6.866, 23.677], [8.845, 0.345, 15.485], [2.217, 8.058, 20.086], [0.494, 1.573, 21.728], [5.69, 8.032, 19.923], [1.074, 10.431, 17.022], [9.242, 2.985, 22.209], [2.204, 9.306, 18.317], [3.991, 1.574, 21.728], [5.747, 8.237, 22.201], [9.23, 7.472, 20.086], [3.996, 0.32, 23.311], [3.998, 9.353, 21.917], [2.119, 0.265, 19.714], [7.591, 1.433, 19.578], [0.494, 4.1, 21.918], [7.568, 5.401, 18.001], [1.617, 1.834, 16.027], [0.74, 5.029, 14.758], [5.643, 7.196, 16.605], [2.313, 5.544, 19.852], [4.324, 5.566, 15.768], [8.797, 2.013, 14.36], [10.313, 2.95, 15.367], [5.554, 3.737, 16.308], [9.307, 5.519, 15.883], [4.543, 0.306, 11.883], [9.315, 3.91, 17.404], [6.0, 0.203, 19.276], [7.239, 9.834, 14.666], [0.552, 8.058, 18.026], [6.324, 1.408, 12.131], [9.452, 9.484, 17.129], [2.891, 6.308, 14.174], [6.048, 10.187, 16.328], [1.017, 4.207, 12.862]]}, "structure_after_r2SCAN": {"cell_angstrom": [10.5, 10.5, 29.0], "elements": "O O O Si O Si O Si O O O Si Si O Si O Si O O Si O O O Si Si O O O Si Si O Si O Si O Si O Si O Si O O Si O Si O O O O Si O O O O O O O O O O Si O Si O Si O O O O O Si O O O O O Hf O Hf Hf Hf Hf O O O O Hf O O Hf O O Hf O O Hf O O Hf O O O Hf O O O O Hf O Hf Hf O O O Hf O Hf O Hf O Hf O O Hf O O O O O O O O O O Hf Hf O Hf O Hf O O Hf O O Tb Tb O O Tb Sc O O O O Tb O Sc O Tb Tb O O O", "tags": "00010110010111000001011011011100011010101001101101001010110000110101000111112111221121212222221222112111212122122211121211122221211211212212211211111111111111111111", "positions_angstrom": [[5.747, 2.725, 7.608], [1.735, 3.892, 5.64], [0.318, 4.396, 7.786], [6.175, 3.162, 9.108], [6.294, 5.914, 7.468], [4.252, 4.284, 11.209], [1.17, 3.641, 10.055], [0.259, 4.372, 6.159], [9.318, 0.576, 5.378], [5.41, 4.149, 12.371], [5.131, 6.697, 5.373], [0.295, 8.17, 11.597], [0.574, 4.921, 9.272], [8.843, 0.86, 12.414], [8.843, 1.992, 6.038], [10.344, 5.91, 5.756], [7.461, 5.685, 8.57], [9.013, 8.357, 6.018], [1.593, 8.544, 7.742], [5.134, 9.131, 11.765], [6.5, 4.325, 5.418], [5.356, 8.823, 10.135], [0.261, 9.703, 12.102], [5.953, 2.95, 6.019], [1.615, 7.775, 9.135], [4.206, 7.978, 12.512], [3.918, 0.04, 8.605], [9.82, 5.413, 10.177], [8.682, 6.212, 11.001], [4.196, 8.94, 9.006], [9.634, 3.344, 5.548], [9.035, 6.769, 6.22], [1.346, 0.962, 8.41], [1.55, 3.158, 11.551], [6.638, 5.35, 14.321], [6.416, 5.857, 5.839], [0.344, 8.243, 9.991], [2.049, 9.017, 6.259], [6.523, 1.977, 10.078], [10.226, 0.905, 8.441], [7.474, 6.546, 9.956], [4.352, 7.884, 7.711], [3.193, 3.701, 6.368], [1.61, 6.164, 9.096], [3.079, 6.807, 12.547], [0.735, 9.336, 5.402], [2.932, 8.346, 9.859], [3.51, 5.716, 11.398], [9.304, 1.963, 7.607], [6.92, 4.472, 12.966], [8.743, 6.346, 7.793], [9.842, 10.011, 7.714], [9.386, 7.4, 11.874], [4.4, 3.028, 5.455], [6.629, 9.205, 12.476], [3.531, 5.275, 6.849], [4.973, 4.106, 9.774], [3.186, 3.104, 11.564], [7.236, 1.981, 5.703], [2.794, 10.474, 6.367], [9.833, 9.723, 6.114], [7.792, 6.409, 5.265], [10.206, 0.643, 11.554], [7.958, 5.317, 12.106], [3.943, 6.858, 6.475], [9.813, 0.809, 10.002], [7.516, 4.09, 8.888], [1.547, 7.379, 12.282], [2.828, 7.73, 5.662], [3.059, 2.506, 7.49], [2.815, 0.906, 7.72], [7.546, 3.004, 13.163], [0.993, 1.995, 17.46], [7.629, 2.017, 17.489], [0.618, 4.576, 17.942], [8.544, 7.829, 14.999], [0.745, 4.98, 22.788], [9.542, 2.158, 19.548], [7.823, 6.198, 15.777], [0.692, 0.881, 19.091], [2.496, 7.644, 21.683], [7.744, 4.981, 22.788], [4.254, 4.583, 17.582], [3.655, 1.03, 14.894], [7.745, 6.233, 21.204], [4.177, 9.895, 17.413], [9.494, 7.644, 21.686], [5.978, 4.92, 19.369], [7.742, 3.509, 21.4], [5.991, 2.393, 21.69], [0.743, 8.759, 21.4], [9.492, 3.833, 23.215], [7.745, -0.272, 22.794], [7.742, 0.982, 21.212], [0.91, 1.686, 11.916], [0.744, -0.273, 22.794], [5.999, 9.081, 23.215], [2.494, 3.83, 23.217], [4.248, 6.034, 19.081], [2.508, 2.184, 19.551], [7.747, 8.762, 21.396], [6.019, 2.109, 19.572], [7.596, 6.27, 19.061], [6.745, 0.909, 14.361], [5.989, 1.025, 23.166], [3.917, 7.373, 17.525], [2.492, 6.273, 23.155], [0.844, 6.218, 19.064], [5.994, 6.276, 23.158], [4.243, 4.98, 22.786], [6.054, 3.428, 17.919], [4.24, 3.507, 21.398], [9.492, 9.079, 23.218], [9.496, 1.023, 23.166], [5.291, 1.015, 15.78], [9.512, -0.246, 18.556], [5.761, 8.394, 17.415], [2.491, 1.02, 23.168], [2.462, 3.519, 17.924], [5.991, 3.835, 23.212], [4.309, 0.66, 19.075], [2.44, 3.695, 15.826], [4.342, 1.992, 17.633], [2.492, 2.39, 21.692], [0.744, 6.232, 21.202], [4.244, 6.233, 21.202], [2.496, 9.078, 23.213], [7.851, 7.65, 17.552], [9.496, 6.274, 23.16], [9.171, -0.04, 15.16], [2.456, 7.497, 19.572], [0.744, 0.98, 21.21], [5.918, 7.464, 19.452], [1.286, 9.91, 16.588], [9.492, 2.392, 21.691], [2.446, 8.748, 17.798], [4.241, 0.981, 21.21], [5.997, 7.644, 21.683], [9.485, 6.906, 19.57], [4.246, -0.272, 22.793], [4.248, 8.76, 21.399], [2.368, -0.329, 19.228], [7.824, 0.842, 19.083], [0.744, 3.507, 21.4], [7.823, 4.79, 17.655], [1.564, 1.261, 15.392], [0.946, 4.806, 14.615], [5.9, 6.489, 16.478], [2.557, 4.971, 19.375], [4.556, 4.989, 15.362], [8.717, 1.713, 14.239], [10.306, 2.656, 15.061], [5.745, 3.129, 15.893], [9.478, 5.116, 15.614], [4.614, 0.13, 11.931], [9.532, 3.353, 17.094], [6.238, -0.38, 18.793], [7.517, 9.442, 14.267], [0.837, 7.466, 17.481], [6.484, 1.226, 12.048], [9.704, 8.942, 16.667], [3.002, 6.048, 14.009], [6.215, 9.496, 15.846], [0.99, 4.159, 12.657]]}, "notes_on_the_results": {"known_limit": "Where our DFT code holds a lanthanide's 4f shell in the core, it uses pslibrary's PAW files with an added f projector. That projector was set by agreement with VASP, so a repeat in VASP isn't wholly independent. "}, "run_times": ["melt and quench of 2 cells with the learned potential PET-MAD, 64 runs (164 atoms): 1,965 to 4,419 s each on 4 vCPUs (AMD EPYC, Intel Xeon).", "r²SCAN relaxation in our DFT code, 128 runs (164 atoms): 109 to 863 s each on 16 vCPUs (AMD EPYC, Intel Xeon).", "HSE06 single point in our DFT code, 4 runs (164 atoms): 542 to 845 s each on 16 vCPUs (AMD EPYC, Intel Xeon)."]}